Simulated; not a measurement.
{"formula": "Na2InAcF8", "space_group": "P2/m", "property": "effective masses", "method": {"name": "r²SCAN without spin–orbit coupling or phonons, as the bare bands' conductivity masses, averaged over each edge's carriers at 300 K", "program": "The DFT code and BoltzTraP2 26.3.1"}, "notes": ["A carrier's mass is the harmonic mean over directions.", "The distance to the next band is the least at one k-point, among the states within 0.1 eV of the edge.", "Values are capped at 50 mₑ. A heavier mass is only rough, and the interpolation's noise can make it far too light.", "Coordinates of k are in the reciprocal axes of the conventional cell.", "The remaining notes are on the crystal's structure and ground state.", "The gap of a halide in r²SCAN is typically 25 to 35% too narrow, by our tests."], "caution": "Some of these results are doubtful; see the notes after them.", "values": {"electron_mass_mₑ": 0.66, "electron_masses_by_direction_mₑ": {"at 15° from the normal to the bc plane": 0.62, "along b": 0.67, "at 15° from c": 0.7}, "electron_density_of_states_mass_mₑ": 0.65, "effective_density_of_conduction_states_at_300_K_per_cm3": 1.3e+19, "conduction_bottom_at": "Γ", "distance_to_the_next_conduction_band_eV": 2.37, "hole_mass_mₑ": 5.8, "hole_masses_by_direction_mₑ": {"along c": 2.1, "along b": "over 50", "along a": "over 50"}, "hole_density_of_states_mass_mₑ": 9.4, "effective_density_of_valence_states_at_300_K_per_cm3": 7.2e+20, "valence_top_at": "zone-boundary point k = (0.5, 0.5, 0)", "distance_to_the_next_valence_band_eV": 0.03}, "structure": {"cell": {"a": 4.056, "b": 7.709, "c": 5.505, "beta": 92.3}, "sites": [["Na", "2i", 0, 0.2233, 0], ["In", "1g", 0.5, 0, 0.5], ["Ac", "1h", 0.5, 0.5, 0.5], ["F", "2m", 0.062, 0, 0.2795], ["F", "2n", 0.0026, 0.5, 0.7567], ["F", "4o", 0.4497, 0.2217, 0.7342]], "relaxed_in": "r²SCAN", "starting_structure": "a calculated one from the Alexandria database"}, "ground_state": {"method": "r²SCAN", "program": "dft", "energy_above_hull_meV_per_atom": 71, "magnetic_order": "none"}, "notes_on_the_results": {"notes": ["Holes, whose edge lies at the zone-boundary point k = (0.5, 0.5, 0): 2.07 mₑ along c, 55 along b and 62 along a, with a harmonic mean of 5.79. Their density-of-states mass, with all bands and valleys, is 9.38 mₑ. At the edge's own wavevector, the next band lies 0.18 eV lower. Among the states within 0.1 eV of the edge, that vertical distance falls to about 0.03 eV."], "on_the_method": {"known_error": "We have no test on bands as narrow as its holes', whose masses depend strongly on the functional, and whose real carriers often hop as small polarons, while in our tests the electrons' masses of 12 semiconductors were 8% off HSE06's."}}, "run_times": {"this_property": ["r²SCAN single point with band energies, 5 runs (12 atoms, 48 k-points): from 10 s (bands at 103 k-points) to 20 s (bands at 320 k-points) on 16 vCPUs (Intel Xeon), summing to 82 s.", "BoltzTraP2, band interpolation and Boltzmann transport (12 atoms, 5 bands, 568 irreducible k-points): 10 s on 4 vCPUs (AMD EPYC).", "Together these used 23 vCPU-minutes."]}}